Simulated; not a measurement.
{"formula": "C10H9ClN4S", "space_group": "P-1", "property": "spin–orbit splittings at the band edges", "method": {"name": "r²SCAN with spin–orbit coupling", "program": "dft", "known_error": "In our tests on 11 semiconductors with no atom heavier than tellurium, r²SCAN's split-off energies were typically 5% under the measured ones (in Carrier and Wei, arXiv:cond-mat/0403409), while its gaps are usually too narrow, and its spin splittings have had only one test against measurement (Sakano et al., arXiv:1205.3005)."}, "notes": ["The bands, and so the gap, were made self-consistent with spin–orbit coupling, with no atom moved.", "The crystal has an inversion, which with time reversal keeps every level twofold, so no band's spins are split.", "Coordinates of k are in the reciprocal axes of the conventional cell.", "The remaining notes are on the crystal's structure and ground state.", "In a crystal of molecules, the gap in r²SCAN+rVV10 was typically 35 to 45% narrower than by G₀W₀ in our tests."], "values": {"r²SCAN_gap_without_the_coupling_eV": 2.25, "r²SCAN_gap_with_the_coupling_eV": 2.25, "valence_top_at": "zone-boundary point k = (0.5, 0, −0.5)", "conduction_bottom_at": "near k = (−0.46, 0.42, 0.21)", "valence_spin_splitting_meV": 0, "valence_spin_splitting_coefficient_α_eV_Å": 0, "conduction_spin_splitting_meV": 0, "conduction_spin_splitting_coefficient_α_eV_Å": 0}, "structure": {"cell": {"a": 7.018, "b": 7.114, "c": 11.685, "alpha": 91.21, "beta": 94.81, "gamma": 110.29}, "sites": [["C", "2i", 0.0472, 0.2158, 0.3985], ["C", "2i", 0.0795, 0.172, 0.8143], ["C", "2i", 0.1083, 0.6944, 0.6334], ["C", "2i", 0.1859, 0.237, 0.928], ["C", "2i", 0.2, 0.4249, 0.9738], ["C", "2i", 0.2253, 0.0104, 0.3829], ["C", "2i", 0.2723, 0.1187, 0.9936], ["C", "2i", 0.2954, 0.4945, 0.083], ["C", "2i", 0.3722, 0.1882, 0.1015], ["C", "2i", 0.3819, 0.3755, 0.1453], ["H", "2i", 0.0273, 0.278, 0.7672], ["H", "2i", 0.082, 0.6268, 0.7163], ["H", "2i", 0.1045, 0.5805, 0.569], ["H", "2i", 0.1351, 0.5178, 0.9229], ["H", "2i", 0.2606, 0.8098, 0.6434], ["H", "2i", 0.2603, 0.9722, 0.9586], ["H", "2i", 0.3056, 0.6396, 0.1193], ["H", "2i", 0.4066, 0.1409, 0.5365], ["H", "2i", 0.439, 0.0978, 0.1531], ["N", "2i", 0.0456, 0.993, 0.7735], ["N", "2i", 0.0671, 0.0631, 0.3313], ["N", "2i", 0.1781, 0.2589, 0.4896], ["N", "2i", 0.2852, 0.1327, 0.4781], ["S", "2i", 0.3253, 0.841, 0.339], ["Cl", "2i", 0.4907, 0.5362, 0.7201]], "relaxed_in": "r²SCAN+rVV10", "starting_structure": "a measured one from the Crystallography Open Database"}, "ground_state": {"method": "r²SCAN+rVV10", "program": "dft", "energy_above_hull_meV_per_atom": 306, "magnetic_order": "none"}, "notes_on_the_results": {"notes": ["Without the coupling, neither edge is a threefold level that lies clear of the other bands, so no split-off energy is given."]}, "run_times": {"this_property": ["r²SCAN single point, 2 runs (50 atoms): 6 s (18 k-points) and 19 s (80 k-points) on 16 vCPUs (AMD EPYC).", "r²SCAN single point with band energies, 3 runs (50 atoms, 18 k-points): from 14 s (bands at 30 k-points) to 20 s (bands at 88 k-points) on 16 vCPUs (AMD EPYC), summing to 52 s.", "r²SCAN+SOC single point with band energies (50 atoms, 18 k-points, with a search for the band edges over many further k-points): 24 s on 16 vCPUs (AMD EPYC).", "Together these used 27 vCPU-minutes."]}}